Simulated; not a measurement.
{"formula": "EuVO4", "space_group": "I4_1/a", "property": "band gap and magnetic moments under pressure", "method": {"name": "r²SCAN, from cells of slightly less and more volume with the shape and atoms relaxed, at 0 K", "program": "dft", "known_error": "In our tests of r²SCAN on nine mostly stiff crystals without moments, the gap's dE/d ln V was on average 1.0 eV from the measured one and its dE/dP 7 meV per GPa, though a soft crystal's error per GPa can be many times that, and those tests say nothing of a magnet's slopes."}, "notes": ["The remaining notes are on the crystal's structure and ground state.", "A real form can lie above another if it is made at high pressure or temperature. DFT can also misrank two forms, as r²SCAN puts rutile above anatase, and hcp Co above bcc.", "r²SCAN puts Eu's filled 4f levels too high, which narrows the gap of a compound of divalent Eu or closes it, and its volume can be 5% too small. It also binds trivalent Eu too weakly, by about 0.6 eV for each Eu atom beyond its usual error, in our test against measurement.", "Beside the open 4f shell of trivalent Ce, Eu or Yb, the gap in r²SCAN usually opens at the 4f levels, and was 4 to 8 times too narrow in our tests on five oxides.", "r²SCAN can choose the wrong magnetic order, or give one to a crystal that really has none."], "caution": "The crystal's structure or ground state is in some doubt; see the notes after the results.", "structure": {"origin_choice": 2, "cell": {"a": 5.094, "c": 11.4}, "sites": [["Eu", "4a", 0, 0.25, 0.125], ["V", "4b", 0, 0.25, 0.625], ["O", "16f", 0.1404, 0.0007, 0.7054]], "relaxed_in": "r²SCAN", "starting_structure": "a calculated one from the Materials Project"}, "values": {"gap_slope_with_pressure_meV_per_GPa": 28.7, "gap_slope_with_log_volume_eV": -3.96, "least_direct_gap_slope_with_log_volume_eV": -3.6, "log_moment_slope_with_log_volume": 0.19, "hydrostatic_bulk_modulus_GPa": 138}, "measured": ["Measured: bulk modulus 135 GPa (powder, high-pressure XRD in methanol-ethanol-water)."], "ground_state": {"method": "r²SCAN", "program": "dft", "energy_above_hull_meV_per_atom": 12, "band_gap_eV": 0.46, "magnetic_order": "ferromagnetic", "kind_of_order_is_decided_in_this_method": false}, "notes_on_the_results": {"notes": ["With 2% less and more volume (steps of 0.02 in ln V), and the shape and atoms relaxed, in the same magnetic order, the pressure changes by +2.90 and −2.61 GPa, which is a bulk modulus of 138 GPa. Each 1% of volume changes a by 0.29% and c by 0.41%.", "The r²SCAN gap changes by +79 meV when squeezed and by −80 meV when stretched, so dE/d ln V is −3.96 eV and dE/dP is 28.7 meV per GPa.", "The least direct gap changes by +71 meV when squeezed and by −73 meV when stretched, so its dE/d ln V is −3.60 eV and its dE/dP is 26.1 meV per GPa.", "The integral of the spin density's size, which is 1.05 μB per atom, changes by −0.35% when squeezed and by +0.42% when stretched, so d ln m/d ln V is 0.19. The net moment doesn't change.", "The remaining notes are on the crystal's structure and ground state.", "The crystal lies 12 meV per atom above another structure of this formula, one from the Materials Project in space group I4_1/amd.", "Its Eu has a moment of about 6 μB, which marks it as trivalent, or nearly so. The real trivalent ion has no moment in its ground state, since its orbital moment, which is left out here, cancels its spin. r²SCAN also puts its one empty majority-spin 4f level at or just above the Fermi level, which closes any real gap or makes it far too narrow.", "The magnetic order is undecided, since the lowest states are too close to rank with confidence.", "The gap depends on the order: in r²SCAN and on the same k-points, another state, with opposed spins and no net moment, has a gap that is 0.08 eV wider."]}, "run_times": {"this_property": ["r²SCAN relaxation in a fixed cell, 5 runs (12 atoms, 256 k-points, spin-polarised): from 11 s (1 step) to 23 s (3 steps) on 16 vCPUs, summing to 79 s.", "r²SCAN single point with band energies, 3 runs (12 atoms, 256 k-points, bands at 25 k-points, spin-polarised): 8 to 12 s each on 16 vCPUs (AMD EPYC), summing to 31 s.", "Together these used 29 vCPU-minutes."]}}